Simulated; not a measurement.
{"series": "OH replaced by X (2.5 per nm², or 3/8 for each (1×1) cell of the unreconstructed face), on Si(100)-(2×1), with one OH and one H on each dimer, and every OH on the same side of the row", "what_changes": "the halogen X", "about": "These values are gathered from the members' own records, and the series may have further members that aren't given here. A pair of members is compared in the methods that have both. The methods disagree on it if two put it in opposite orders, each by more than any stated margin, and it's otherwise too close to tell if one is within that margin. Signs are counted likewise. A percentage is null where the mean size is within the margin. Agreement between methods doesn't show that they're right.", "quantities": [{"quantity": "the mean energy of OH(surface) + HX(g) → X(surface) + H₂O(g), in eV", "methods_and_checks": ["r²SCAN+rVV10, on the lowest structures that a search on learned potentials and DFT's relaxations found. A mean or a change counts from the starting surface. RPBE, rev-vdW-DF2 and HSE06 are single points on the r²SCAN+rVV10 structures and lattice, and of those only rev-vdW-DF2 has dispersion. The cell keeps the untreated lattice, so a modified layer can be strained. Energies have no zero-point, thermal or spin–orbit terms, and none is a barrier. Against measurements, r²SCAN+rVV10 overbound atoms on metals by a mean 12% of their bonds (28% for halogens), where RPBE erred by 5%, and its shifts of levels were off by 38%. Both missed our marks. No binding energy was checked on a semiconductor."], "members": [{"member": "F", "note": "The added atoms lie on the surface, and break none of its back bonds.", "r²SCAN+rVV10": -0.36, "RPBE": -0.39, "rev-vdW-DF2": -0.33, "HSE06": -0.36}, {"member": "Cl", "note": "The added atoms lie on the surface, and break none of its back bonds.", "r²SCAN+rVV10": -0.19, "RPBE": -0.19, "rev-vdW-DF2": -0.21, "HSE06": -0.19}], "agreement": {"margin": 0.03, "all methods": {"on_each_member's_sign": {"agree": 2, "disagree": 0}, "on_each_pair's_order": {"agree": 1, "disagree": 0}}, "RPBE against r²SCAN+rVV10": {"on_each_member's_sign": {"agree": 2, "disagree": 0}, "on_each_pair's_order": {"agree": 1, "disagree": 0}, "mean_difference": -0.015, "mean_absolute_difference_as_percent_of_the_mean_size": 5.5, "mean_absolute_difference_in_changes_between_members_as_percent_of_their_mean_size": 17.6}, "rev-vdW-DF2 against r²SCAN+rVV10": {"on_each_member's_sign": {"agree": 2, "disagree": 0}, "on_each_pair's_order": {"agree": 1, "disagree": 0}, "mean_difference": 0.005, "mean_absolute_difference_as_percent_of_the_mean_size": 9.1, "mean_absolute_difference_in_changes_between_members_as_percent_of_their_mean_size": 29.4}, "HSE06 against r²SCAN+rVV10": {"on_each_member's_sign": {"agree": 2, "disagree": 0}, "on_each_pair's_order": {"agree": 1, "disagree": 0}, "mean_difference": 0.0, "mean_absolute_difference_as_percent_of_the_mean_size": 0.0, "mean_absolute_difference_in_changes_between_members_as_percent_of_their_mean_size": 0.0}}}, {"quantity": "the rise of the vacuum level over the slab's inside, in eV", "methods_and_checks": ["r²SCAN+rVV10, on the lowest structures that a search on learned potentials and DFT's relaxations found. A mean or a change counts from the starting surface. RPBE, rev-vdW-DF2 and HSE06 are single points on the r²SCAN+rVV10 structures and lattice, and of those only rev-vdW-DF2 has dispersion. The cell keeps the untreated lattice, so a modified layer can be strained. Energies have no zero-point, thermal or spin–orbit terms, and none is a barrier. Against measurements, r²SCAN+rVV10 overbound atoms on metals by a mean 12% of their bonds (28% for halogens), where RPBE erred by 5%, and its shifts of levels were off by 38%. Both missed our marks. No binding energy was checked on a semiconductor."], "members": [{"member": "F", "r²SCAN+rVV10": 0.75, "RPBE": 0.72, "rev-vdW-DF2": 0.72, "HSE06": 0.76}, {"member": "Cl", "r²SCAN+rVV10": 0.76, "RPBE": 0.74, "rev-vdW-DF2": 0.73, "HSE06": 0.76}], "agreement": {"margin": 0.03, "all methods": {"on_each_member's_sign": {"agree": 2, "disagree": 0}, "on_each_pair's_order": {"agree": 0, "disagree": 0, "too_close_to_tell": 1}}, "RPBE against r²SCAN+rVV10": {"on_each_member's_sign": {"agree": 2, "disagree": 0}, "on_each_pair's_order": {"agree": 0, "disagree": 0, "too_close_to_tell": 1}, "mean_difference": -0.025, "mean_absolute_difference_as_percent_of_the_mean_size": 3.3, "mean_absolute_difference_in_changes_between_members_as_percent_of_their_mean_size": null}, "rev-vdW-DF2 against r²SCAN+rVV10": {"on_each_member's_sign": {"agree": 2, "disagree": 0}, "on_each_pair's_order": {"agree": 0, "disagree": 0, "too_close_to_tell": 1}, "mean_difference": -0.03, "mean_absolute_difference_as_percent_of_the_mean_size": 4.0, "mean_absolute_difference_in_changes_between_members_as_percent_of_their_mean_size": null}, "HSE06 against r²SCAN+rVV10": {"on_each_member's_sign": {"agree": 2, "disagree": 0}, "on_each_pair's_order": {"agree": 0, "disagree": 0, "too_close_to_tell": 1}, "mean_difference": 0.005, "mean_absolute_difference_as_percent_of_the_mean_size": 0.7, "mean_absolute_difference_in_changes_between_members_as_percent_of_their_mean_size": null}}}, {"quantity": "the energy to take off SiX(g), in eV", "methods_and_checks": ["r²SCAN+rVV10. Each value is one local removal from the lowest structure that a search found, with ligands from within 5 Å. What stays behind was only relaxed, so a value is an upper bound, and can jump by several eV between members with the atom that was within reach and how well its hole heals. All the methods share those structures, so their agreement doesn't make such a jump a trend in etching. None has been checked against a measurement. RPBE, rev-vdW-DF2 and HSE06 are single points on the r²SCAN+rVV10 structures and lattice, and of those only rev-vdW-DF2 has dispersion. The cell keeps the untreated lattice, so a modified layer can be strained. Energies have no zero-point, thermal or spin–orbit terms, and none is a barrier."], "members": [{"member": "F", "note": "Bonds cut: 3 Si–Si. It had 1 of its 1 ligand already. For this product no atom was tried with its neighbours' ligands, which could cost less.", "r²SCAN+rVV10": 6.16, "RPBE": 5.25, "rev-vdW-DF2": 5.64, "HSE06": 6.09}, {"member": "Cl", "note": "Bonds cut: 3 Si–Si. It had 1 of its 1 ligand already. For this product no atom was tried with its neighbours' ligands, which could cost less.", "r²SCAN+rVV10": 6.23, "RPBE": 5.15, "rev-vdW-DF2": 5.74, "HSE06": 6.06}], "agreement": {"margin": 0.03, "all methods": {"on_each_member's_sign": {"agree": 2, "disagree": 0}, "on_each_pair's_order": {"agree": 0, "disagree": 1}}, "RPBE against r²SCAN+rVV10": {"on_each_member's_sign": {"agree": 2, "disagree": 0}, "on_each_pair's_order": {"agree": 0, "disagree": 1}, "mean_difference": -0.995, "mean_absolute_difference_as_percent_of_the_mean_size": 16.1, "mean_absolute_difference_in_changes_between_members_as_percent_of_their_mean_size": 242.9}, "rev-vdW-DF2 against r²SCAN+rVV10": {"on_each_member's_sign": {"agree": 2, "disagree": 0}, "on_each_pair's_order": {"agree": 1, "disagree": 0}, "mean_difference": -0.505, "mean_absolute_difference_as_percent_of_the_mean_size": 8.2, "mean_absolute_difference_in_changes_between_members_as_percent_of_their_mean_size": 42.9}, "HSE06 against r²SCAN+rVV10": {"on_each_member's_sign": {"agree": 2, "disagree": 0}, "on_each_pair's_order": {"agree": 0, "disagree": 0, "too_close_to_tell": 1}, "mean_difference": -0.12, "mean_absolute_difference_as_percent_of_the_mean_size": 1.9, "mean_absolute_difference_in_changes_between_members_as_percent_of_their_mean_size": 142.9}}}, {"quantity": "the energy to take off SiX₂(g), in eV", "methods_and_checks": ["r²SCAN+rVV10. Each value is one local removal from the lowest structure that a search found, with ligands from within 5 Å. What stays behind was only relaxed, so a value is an upper bound, and can jump by several eV between members with the atom that was within reach and how well its hole heals. All the methods share those structures, so their agreement doesn't make such a jump a trend in etching. None has been checked against a measurement. RPBE, rev-vdW-DF2 and HSE06 are single points on the r²SCAN+rVV10 structures and lattice, and of those only rev-vdW-DF2 has dispersion. The cell keeps the untreated lattice, so a modified layer can be strained. Energies have no zero-point, thermal or spin–orbit terms, and none is a barrier."], "members": [{"member": "F", "note": "Bonds cut: 3 Si–Si and 1 Si–F. It had 1 of its 2 ligands, and took 1 from other atoms.", "r²SCAN+rVV10": 5.21, "RPBE": 4.09, "rev-vdW-DF2": 4.47, "HSE06": 5.09}, {"member": "Cl", "note": "Bonds cut: 3 Si–Si and 1 Si–Cl. It had 1 of its 2 ligands, and took 1 from other atoms.", "r²SCAN+rVV10": 5.69, "RPBE": 4.34, "rev-vdW-DF2": 5.04, "HSE06": 5.35}], "agreement": {"margin": 0.03, "all methods": {"on_each_member's_sign": {"agree": 2, "disagree": 0}, "on_each_pair's_order": {"agree": 1, "disagree": 0}}, "RPBE against r²SCAN+rVV10": {"on_each_member's_sign": {"agree": 2, "disagree": 0}, "on_each_pair's_order": {"agree": 1, "disagree": 0}, "mean_difference": -1.24, "mean_absolute_difference_as_percent_of_the_mean_size": 22.7, "mean_absolute_difference_in_changes_between_members_as_percent_of_their_mean_size": 47.9}, "rev-vdW-DF2 against r²SCAN+rVV10": {"on_each_member's_sign": {"agree": 2, "disagree": 0}, "on_each_pair's_order": {"agree": 1, "disagree": 0}, "mean_difference": -0.695, "mean_absolute_difference_as_percent_of_the_mean_size": 12.8, "mean_absolute_difference_in_changes_between_members_as_percent_of_their_mean_size": 18.7}, "HSE06 against r²SCAN+rVV10": {"on_each_member's_sign": {"agree": 2, "disagree": 0}, "on_each_pair's_order": {"agree": 1, "disagree": 0}, "mean_difference": -0.23, "mean_absolute_difference_as_percent_of_the_mean_size": 4.2, "mean_absolute_difference_in_changes_between_members_as_percent_of_their_mean_size": 45.8}}}]}